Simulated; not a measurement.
{"property": "charge levels of a point defect", "host": "zinc-blende InP", "formula": "InP", "space_group": "F-43m", "defect": "Cd on a site of In", "symbol": "Cd_In", "method": "The defects' values and the gaps are calculated by DFT, and not measured. The main ones are the hybrid HSE06's, with r²SCAN's beside them where those were obtained. The program is the DFT code, a plane-wave PAW code, at 420 eV, with one mean-value k-point in each supercell. In every functional the cell is held at r²SCAN's lattice, and the host's sites and the distances between them are r²SCAN's. At each charge r²SCAN relaxed many starts in the small cell (sites, bonds made or broken, spins and random moves), and the best of those in the main cell. HSE06 then relaxed the best few at the charges that might be stable, with further starts where a carrier might settle on one atom. In the main cell the lowest states' energies add r²SCAN's change from that k-point to a 2×2×2 mesh. Charged cells have Kumagai and Oba's correction (Phys. Rev. B 89, 195205), by our own code, with the static permittivity. Band edges are the perfect crystal's in the same functional, a hybrid's from a coarse mesh plus r²SCAN's change to a fine one, and they aren't shifted to the measured gap. As a check of the size, r²SCAN's lowest structures were relaxed again in the large cell. There is no spin–orbit coupling, dispersion term or vibrational energy. Each run's spin is collinear and fixed. Open shells with no net spin were tried only on dangling bonds in a covalent crystal, or where some moments had turned over by themselves. Holes on separate anions were mostly tried only with parallel spins, so their net spin is undecided.", "known_error": "Against 60 measured levels of pairs, most of them in Si and none a deep one in an oxide, this method's HSE06 missed by 0.09 eV on average and by at most 0.42, so close levels or spins may be in the wrong order, and 14 of the 60 came out metastable or at or beyond a band's edge. Against 18 measured binding energies HSE06 missed by 0.21 eV on average and by at most 0.74, nearly always binding too strongly. Other functionals' values weren't checked against measurements. Levels in wide-gap oxides and nitrides are probably less sure, since they move with the share of exact exchange. The large cell moved about 95% of r²SCAN's levels and bindings by 0.09 eV or less, though it tends to move a layered host's further. Searching 61 defects again, with three times the random moves, found a lower state in HSE06 for 5 of them, by 0.2 to 0.5 eV, and at 7 of 183 stable charges.", "definitions": "Each charge has the lowest sites, shape and spin that were found for it, so a level may join states on unlike sites. Levels are thermodynamic. Stable charges, structures and unlabelled values are HSE06's. A level at or just beyond an edge is of a localised state, and may lie inside the real gap, above all where HSE06's is too narrow. Another functional's values are for the same charges, from its own valence band, and may lie outside its own gap. They're left out where no such state was obtained in it, or its lowest isn't counted. A state isn't counted if a carrier has over 30% of its weight spread on the far half of the atoms, so shallow, hydrogen-like levels are missing, and such a donor or acceptor shows as charged across the gap. Nor is one in which the host breaks down at an extreme charge, by joining its anions with more holes than the parts bring or by further atoms leaving their sites, though most that have a milder charge's shape do count, as do most pairs with v_O at +2. Such states weren't searched in full. A state's energy is its cell's less the perfect cell's, with its electrons exchanged at the valence band's top and no reservoir for its atoms. Its nearest atoms are in Å from its middle. An atom's moment is the spin in its share of the cell, which can be a neighbour's dangling bond's. A small v is a vacancy.", "notes_with_values_in_HSE06_unless_they_name_another_method": [], "band_gap_eV": {"HSE06": 1.35, "r2SCAN": 1.03}, "stable_charges_in_HSE06": [-1], "charge_transition_levels": [], "states": [{"method": "HSE06", "charge": -1, "stable_for_fermi_levels_eV": [0.0, 1.35], "net_spin_μB": 0, "structure": "One Cd lies on a 4-fold site of In, with 4 P at 2.57 Å.", "energy_eV": {"HSE06": -2654.893}, "of_which_Kumagai_Oba_correction_eV": 0.086, "nearest_atoms": ["Cd 0.00 0.00 0.00", "P -1.48 -1.48 1.48", "P 1.48 -1.48 -1.48", "P 1.48 1.48 1.48", "P -1.48 1.48 -1.48"]}], "search": {"charges_tried": [-3, -2, -1, 0, 1], "r2SCAN_relaxations_in_the_small_cell": 219, "r2SCAN_relaxations_in_the_main_cell": 10, "HSE06_relaxations": 1}, "host_crystal": {"lattice": "relaxed in r²SCAN", "primitive_cell_Å": ["2.9536 -2.9536 0.0000", "-2.9536 0.0000 -2.9536", "2.9536 2.9536 0.0000"], "atoms_Å": ["In 0.0000 0.0000 0.0000", "P 1.4768 -1.4768 -1.4768"], "static_permittivity_in_r2SCAN_xx_yy_zz": [12.7, 12.7, 12.7], "supercells": {"small": {"atoms": 64, "nearest_image_Å": 11.8}, "main": {"atoms": 216, "nearest_image_Å": 17.7, "matrix": [[-3, -6, -3], [-3, 0, 3], [-3, 0, -3]], "k_point": [0.23, -0.23, -0.25]}, "large": {"atoms": 512, "nearest_image_Å": 23.6}}}, "run_times": ["search of many r²SCAN relaxations, four at a time, in the small cell, 5 runs (64 atoms): 320 to 1,750 s each on 16 vCPUs (AMD EPYC).", "r²SCAN relaxation, in the main cell, 11 runs: 4 to 8 s each on one H100.", "HSE06 band edges, in the primitive cell (2 atoms): 10 s on 32 vCPUs (AMD EPYC).", "r²SCAN band edges, in the primitive cell, 2 runs (2 atoms): 5 to 24 s each on 32 vCPUs (AMD EPYC).", "HSE06 relaxation, in the main cell, 2 runs: 12 to 14 s each on one H100.", "r²SCAN single point, in the main cell on 2×2×2 k-points, 3 runs: 8 to 9 s each on one H100.", "r²SCAN single point, in the main cell: 4 s on one H100.", "r²SCAN relaxation, in the large cell, 2 runs: 12 to 17 s each on one H100."]}